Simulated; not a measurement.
{"formula": "La2Ni4AuGe3", "space_group": "P-4m2", "property": "orbital make-up of the electronic states", "method": {"name": "r²SCAN, with Löwdin's projections of the states", "program": "our DFT code", "known_error": "In our tests on 61 crystals, our DFT code and VASP agreed within 0.05 eV on a centre and 1 point on a share nine times in ten, but another choice of orbitals often changes a share by 10 to 60% of itself, and typically moves a centre by 0.1 eV, or by 0.3 for an early metal's d and 0.7 for a metal's p."}, "notes": ["Our DFT code projects the states on free atoms' orbitals, made orthogonal by Löwdin's method, and our own script averages over energy, so counts and shares are approximate.", "A shell's centre is the mean energy of the middle 80% of its filled states, over all its element's atoms, and its marks are the means around their 10% and 90% points. Its count includes its share of the bonds, so a formally empty shell has one too.", "Energies are from the Fermi level, and states are counted down to −12 eV, or −17 for La 5d, Ge 4s and Ge 4p. A shell may have gaps between its marks, so its centre is a mean and needn't be a level. Weight in a distant band can pull a mark far out, and the centre too.", "Densities of states are of both spins, and are converged to about 5%, except beside narrow peaks and in dips. Those at the Fermi level are averaged over about 0.1 eV, so beside a steep edge they take in its tail.", "The rest of the states lies in shells that aren't named, such as most elements' outer s, or in no orbital, as between the atoms. Most metals' empty p shells aren't projected on, so their neighbours' counts and shares take in part of that weight.", "The d shell of La is wide enough to take in part of the neighbours' states, so its weight in the filled states and at the Fermi level can be too high.", "The f shell of La is empty in the free atom, so its count is mixed in from other states, and its weight in the filled states and at the Fermi level depends much on the projection.", "These states are calculated without spin–orbit coupling, which would split Au 5d."], "structure": {"cell": {"a": 4.249, "c": 9.689}, "sites": [["La", "2g", 0, 0.5, 0.2467], ["Ni", "1a", 0, 0, 0], ["Ni", "1b", 0.5, 0.5, 0], ["Ni", "2g", 0, 0.5, 0.6379], ["Au", "1c", 0.5, 0.5, 0.5], ["Ge", "1d", 0, 0, 0.5], ["Ge", "2g", 0, 0.5, 0.8815]], "relaxed_in": "r²SCAN", "starting_structure": "a calculated one from the Alexandria database"}, "values": {"filled_shells": {"La 5d": {"electrons_per_atom": 2.2, "centre_eV": -2.81, "lower_mark_eV": -7.8, "upper_mark_eV": -0.3}, "La 4f": {"electrons_per_atom": 0.2, "centre_eV": -1.92, "lower_mark_eV": -5.2, "upper_mark_eV": -0.3}, "Ni 3d": {"electrons_per_atom": 8.9, "centre_eV": -1.79, "lower_mark_eV": -3.3, "upper_mark_eV": -0.8}, "Au 5d": {"electrons_per_atom": 9.6, "centre_eV": -5.11, "lower_mark_eV": -5.8, "upper_mark_eV": -2.7}, "Ge 4s": {"electrons_per_atom": 1.4, "centre_eV": -8.92, "lower_mark_eV": -9.9, "upper_mark_eV": -4.6}, "Ge 4p": {"electrons_per_atom": 3.1, "centre_eV": -3.12, "lower_mark_eV": -5.7, "upper_mark_eV": -0.6}}, "states_at_the_fermi_level_per_eV_per_atom": 0.71, "mean_states_per_eV_per_atom_in_ranges_from_the_fermi_level": {"−1.5 to 0 eV": 1.14, "−0.3 to 0 eV": 0.7, "0 to 0.3 eV": 0.6, "0 to 1.5 eV": 0.48}, "shares_at_the_fermi_level_percent": {"Ni 3d": 42, "Ge 4p": 23, "La 5d": 20, "Au 5d": 2, "La 4f": 2, "Ge 4s": 2, "the rest": 8}, "states_at_the_fermi_level_per_eV_per_atom_of_its_element": {"La 5d": 0.71, "La 4f": 0.086, "Ni 3d": 0.74, "Au 5d": 0.18, "Ge 4s": 0.045, "Ge 4p": 0.55}}, "ground_state": {"method": "r²SCAN", "program": "our DFT code", "energy_above_hull_meV_per_atom": 48, "magnetic_order": "none"}, "notes_on_the_results": {"notes": ["Within 1.5 eV of the Fermi level the density of states, per eV and atom and averaged over about 0.1 eV, is highest (3.10) at the lower end of that range. Within 1.5 eV of the Fermi level it is lowest (0.37) at +1.45 eV."]}, "run_times": {"this_property": ["Our DFT code, r²SCAN single point with density of states (10 atoms, 324 k-points, 1,792-point k-mesh for the density of states): 42 s on 16 vCPUs (AMD EPYC)."]}}